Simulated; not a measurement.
{"formula": "C14H12BrNO4", "space_group": "C2", "property": "refractive index and optical absorption", "method": {"name": "r²SCAN+rVV10 by independent particles, moved to HSE06's gap, without excitons, local fields, phonons or spin–orbit coupling", "program": "dft", "known_error": "In our tests on three crystals of molecules or rare-gas atoms the refractive index was 6 to 9% too high, partly because their relaxed cells are denser than the measured ones."}, "notes": ["Local fields, which are strong in a molecule or a molecular ion, would lower the index most along its bonds, and can halve the birefringence, though they hardly changed a carbonate's.", "The onsets rest on HSE06's gap, which is too narrow in such crystals, and leave out excitons, which lower a real edge and so take back much of that error, or reverse it. In our two tests, that gap lay 0.3 and 0.4 eV above the measured edge of absorption.", "The remaining notes are on the crystal's structure and ground state.", "In a crystal of molecules, the gap in r²SCAN+rVV10 was typically 35 to 45% narrower than by G₀W₀ in our tests."], "values": {"refractive_index_at_long_wavelengths": 1.76, "electronic_permittivity": 3.09, "refractive_index_at_589_nm": 1.8, "refractive_index_at_589_nm_by_polarisation": {"at 14° from a": 1.58, "along b": 1.87, "at 29° from c": 1.92}, "birefringence_at_long_wavelengths": 0.303, "birefringence_at_589_nm": 0.34, "abbe_number": 25, "onset_of_direct_absorption_at_1_per_μm_eV": 4.6, "onset_above_band_gap_eV": 0.03, "onset_of_direct_absorption_at_10_per_μm_eV": 4.66, "direct_absorption_at_589_nm_per_μm": 0, "efficiency_of_an_ideal_solar_cell_0.5_μm_thick_by_direct_absorption_percent": 0.0}, "structure": {"cell": {"a": 12.641, "b": 7.541, "c": 14.251, "beta": 105.61}, "sites": [["C", "4c", 0.002, 0.0102, 0.227], ["C", "4c", 0.0253, 0.7519, 0.8749], ["C", "4c", 0.0303, 0.6496, 0.204], ["C", "4c", 0.0388, 0.9331, 0.8638], ["C", "4c", 0.0572, 0.9086, 0.307], ["C", "4c", 0.0724, 0.7265, 0.2953], ["C", "4c", 0.1026, 1, 0.4017], ["C", "4c", 0.1298, 0.6071, 0.3783], ["C", "4c", 0.17, 0.4601, 0.6831], ["C", "4c", 0.1795, 0.6405, 0.6688], ["C", "4c", 0.2104, 0.3837, 0.7744], ["C", "4c", 0.2295, 0.1702, 0.162], ["C", "4c", 0.2306, 0.7476, 0.7472], ["C", "4c", 0.2386, 0.9899, 0.1468], ["H", "4c", 0.0059, 0.1517, 0.7629], ["H", "4c", 0.041, 0.5084, 0.1949], ["H", "4c", 0.0586, 0.6897, 0.9454], ["H", "4c", 0.048, 0.2913, 0.6032], ["H", "4c", 0.0801, 1.0143, 0.9255], ["H", "4c", 0.1088, 0.4174, 0.5349], ["H", "4c", 0.1476, 0.6968, 0.5967], ["H", "4c", 0.1758, 0.2432, 0.5987], ["H", "4c", 0.2154, 0.979, 0.5278], ["H", "4c", 0.2047, 0.2416, 0.7839], ["H", "4c", 0.206, 0.932, 0.0754], ["H", "4c", 0.2394, 0.8882, 0.7363], ["O", "4c", 0.0732, 0.1488, 0.4192], ["O", "4c", 0.0756, 0.5476, 0.4318], ["O", "4c", 0.1786, 0.9086, 0.4636], ["O", "4c", 0.2301, 0.5703, 0.3837], ["N", "4c", 0.1219, 0.3469, 0.6003], ["Br", "4c", 0.1588, 0.3169, 0.0545]], "relaxed_in": "r²SCAN+rVV10", "starting_structure": "a measured one from the Crystallography Open Database"}, "ground_state": {"method": "r²SCAN+rVV10", "program": "dft", "energy_above_hull_meV_per_atom": 221, "magnetic_order": "none"}, "notes_on_the_results": {"notes": ["Every transition is moved up by 0.85 eV, which makes the least direct gap 4.58 eV, as in HSE06. That is also its band gap.", "The transition across r²SCAN+rVV10's least direct gap, at Γ, is forbidden or nearly so: its Kane energy 2|p|²/m is under 0.01 eV. The first transition at that point whose mean Kane energy is 1 eV or more lies 0.83 eV higher. But absorption is strong just above that gap, so the transition across the least direct gap doesn't describe the edge.", "Some polarisation reaches 1 per μm at 4.59 eV, and each has done so by 4.93 eV. But they don't all reach it at once until 5.13 eV.", "Up to 12 eV, the mean ε₂, smoothed by 0.1 eV, has 6 peaks, of which the lowest in energy and the most prominent are 0.86 at 4.7 eV, 4.4 at 5.6 eV, 5.5 at 6.3 eV and 2.3 at 9.3 eV.", "The remaining notes are on the crystal's structure and ground state.", "Its volume ends 7% smaller than in the measured structure from which it began. The calculation leaves out thermal and zero-point expansion."]}, "run_times": {"this_property": ["HSE06 single point with band energies (64 atoms, 15 k-points, bands at 6 k-points): 50 s on 32 vCPUs (Intel Xeon).", "r²SCAN+rVV10 single point with independent-particle optics (64 atoms, 30 k-points, 261 bands, k·p interpolation between the k-points): 43 s on 16 vCPUs (Intel Xeon).", "r²SCAN+rVV10 single point with independent-particle optics (64 atoms, 30 k-points, 1 k-point for the optics, 98 empty bands): 47 s on 16 vCPUs (AMD EPYC).", "Together these used 51 vCPU-minutes."]}}